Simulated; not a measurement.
{"formula": "RbClF2", "space_group": "P6_3/mmc", "property": "orbital make-up of the electronic states", "method": {"name": "r²SCAN, with Löwdin's projections of the states", "program": "our DFT code", "known_error": "In our tests on 61 crystals, our DFT code and VASP agreed within 0.05 eV on a centre and 1 point on a share nine times in ten, but another choice of orbitals often changes a share by 10 to 60% of itself, and typically moves a centre by 0.1 eV, or by 0.3 for an early metal's d and 0.7 for a metal's p."}, "notes": ["Our DFT code projects the states on free atoms' orbitals, made orthogonal by Löwdin's method, and our own script averages over energy, so counts and shares are approximate.", "A shell's centre is the mean energy of the middle 80% of its filled states, over all its element's atoms, and its marks are the means around their 10% and 90% points. Its count includes its share of the bonds, so a formally empty shell has one too.", "What a shell has below the lowest energy that is counted, as in the 2s bands of N, O and F, is left out, so its count can be short.", "Energies are from the valence-band top, and states are counted down to −12 eV, or −17 for Rb 4p. A shell may have gaps between its marks, so its centre is a mean and needn't be a level. Weight in a distant band can pull a mark far out, and the centre too.", "The shares of the highest filled and the lowest empty state are means over any states that are degenerate with them. Those within 0.3 eV can differ, since a flatter band nearby can outweigh that state.", "The rest of the states lies in shells that aren't named, such as most elements' outer s, or in no orbital, as between the atoms. Most metals' empty p shells aren't projected on, so their neighbours' counts and shares take in part of that weight.", "These states are calculated without spin–orbit coupling, which would split Rb 4p.", "The remaining notes are on the crystal's structure and ground state.", "The gap of a halide in r²SCAN is typically 25 to 35% too narrow, by our tests."], "caution": "The crystal's structure or ground state is in some doubt; see the notes after the results.", "values": {"filled_shells": {"Rb 4p": {"electrons_per_atom": 6.0, "centre_eV": -7.94, "lower_mark_eV": -8.0, "upper_mark_eV": -7.8}, "Cl 3p": {"electrons_per_atom": 4.6, "centre_eV": -1.63, "lower_mark_eV": -5.2, "upper_mark_eV": -0.1}, "F 2p": {"electrons_per_atom": 5.5, "centre_eV": -2.59, "lower_mark_eV": -4.9, "upper_mark_eV": -0.8}}, "shares_within_0.3_eV_of_the_valence_band_top_percent": {"Cl 3p": 65, "F 2p": 35, "the rest": 1}, "shares_within_0.3_eV_of_the_conduction_band_bottom_percent": {"Cl 3p": 53, "F 2p": 30, "the rest": 16}, "shares_of_the_highest_filled_state_percent": {"Cl 3p": 64, "F 2p": 35}, "shares_of_the_lowest_empty_state_percent": {"Cl 3p": 50, "F 2p": 27, "the rest": 23}}, "structure": {"cell": {"a": 4.633, "c": 11.142}, "sites": [["Rb", "2a", 0, 0, 0], ["Cl", "2c", "1/3", "2/3", 0.25], ["F", "4f", "1/3", "2/3", 0.0821]], "relaxed_in": "r²SCAN", "starting_structure": "a calculated one from the Alexandria database"}, "ground_state": {"method": "r²SCAN", "program": "our DFT code", "energy_above_hull_meV_per_atom": 19, "magnetic_order": "none"}, "notes_on_the_results": {"notes": ["The highest energy at which Rb 4p holds most of the states is −7.82 eV, and the next band begins 2.05 eV above that.", "The remaining notes are on the crystal's structure and ground state.", "The crystal lies 19 meV per atom above another structure of this formula, one from our own calculations in space group R-3m."]}, "run_times": {"this_property": ["Our DFT code, r²SCAN single point with density of states (8 atoms, 108 k-points, 980-point k-mesh for the density of states): 9 s on 16 vCPUs (Intel Xeon)."]}}